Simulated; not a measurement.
{"formula": "CuHg2NiF8", "space_group": "P-1", "property": "magnetic ground state among collinear orders", "method": {"name": "r²SCAN+U (U = 3 eV on Cu and 2.4 eV on Ni)", "program": "dft", "known_error": "On oxides and halides with a U in our tests, it told rightly whether a magnet has a net moment or is an antiferromagnet in 158 of 184, missed measured ordered moments by 0.3 μB on average, and gave an order to 10 of 11 that really have none. Its competing phases and elements may have used any of our builds. Put on one zero, their energies agreed within 0.13 meV per atom in nine of ten, but about one magnetic run in fifty ended in another state."}, "notes": ["The moments are spins alone, and a site's is that within a sphere whose radius is about 0.4 of its atom's shortest bond.", "A label such as F1 counts that element's sites, in the structure's order.", "The values with spin–orbit coupling rest on a further run, with no atom moved and the spins started along c. All the others leave it out.", "In our tests on five chlorides and bromides, the gap in r²SCAN with a U was up to 1.5 eV too narrow. We have tested no fluoride, whose gap may be several eV too narrow.", "Where Cu is beyond divalent, the gap and the moments can be false: r²SCAN with a U gave both to LaCuO₃, whose films are paramagnetic metals (Wang et al., arXiv:2504.07369, 2025)."], "caution": "Some of these results are doubtful; see the notes after them.", "structure": {"cell": {"a": 4.41, "b": 5.182, "c": 6.922, "alpha": 86.26, "beta": 89.48, "gamma": 86.15}, "sites": [["Cu", "1a", 0, 0, 0], ["Hg", "2i", 0.4116, 0.5211, 0.7418], ["Ni", "1b", 0, 0, 0.5], ["F", "2i", 0.108, 0.283, 0.2957], ["F", "2i", 0.1413, 0.1431, 0.7573], ["F", "2i", 0.3354, 0.7492, 0.0129], ["F", "2i", 0.3673, 0.7735, 0.4644]], "relaxed_in": "r²SCAN+U (U = 3 eV on Cu and 2.4 eV on Ni)", "starting_structure": "a calculated one from the Alexandria database"}, "values": {"magnetic_order": "antiferromagnetic", "kind_of_order_is_decided_in_this_method": false, "net_moment_μB_per_formula_unit": 0.0, "site_moments_μB": {"Cu": [0.78, -0.78], "Ni": [1.74, -1.74], "F1": [0.03, -0.03], "F3": [0.04, -0.04]}, "with_spin_orbit": {"sizes_of_spin_moments_μB": {"Cu": 0.78, "Ni": 1.73}}, "without_it_on_the_same_k_points": {"sizes_of_spin_moments_μB": {"Cu": 0.78, "Ni": 1.74}}, "list_of_orders": [{"order": "the ground state's order (spins opposed in all of the Cu–Ni pairs at 3.46 Å, none of the Cu–Cu pairs at 4.42 Å and all at 5.18 Å)", "energy_meV_per_magnetic_atom": -7.4}, {"order": "Cu opposed to Ni (spins opposed in all of the Cu–Ni pairs at 3.46 Å, none of the Cu–Cu pairs at 4.42 Å and none at 5.18 Å)", "energy_meV_per_magnetic_atom": -7.1}, {"order": "spins opposed in all of the Cu–Ni pairs at 3.46 Å, all of the Cu–Cu pairs at 4.42 Å and none at 5.18 Å", "energy_meV_per_magnetic_atom": -6.6}, {"order": "parallel spins", "energy_meV_per_magnetic_atom": 0}]}, "ground_state": {"method": "r²SCAN+U", "program": "dft", "energy_above_hull_meV_per_atom": 53}, "notes_on_the_results": {"notes": ["By their coarse meshes of k-points, the list's energies can be several meV off.", "The magnetic order is undecided, since the lowest states are too close to rank with confidence. One of them has a net moment of 1.0 μB per formula unit, and the values are for another. Spins are opposed in all of the Cu–Ni pairs at 3.46 Å and in none of the Cu–Cu pairs at 4.41 Å. The spins form alternating (012) layers, 3.0 Å apart.", "This is the lowest state found from 13 collinear starts. The list's distances and energies, per Cu or Ni atom, are from rougher runs with fewer k-points, on the structure relaxed from parallel spins. With the two compared states relaxed and with the full k-points, this state lies 7.5 meV per Cu or Ni atom below parallel spins. The list leaves out further states, from −6.2 up.", "The electrons with a U may settle in several states, and this is the lowest that a search found in this cell."]}}